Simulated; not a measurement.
{"conductor": "Cu (fcc)", "space_group": "Fm-3m (225)", "shape": "a free-standing (100) film", "atoms_in_the_bare_cut's_repeat": "Cu6", "nominal_thickness_nm_at_r²SCAN's_lattice": 1.07, "series": ["The (100) films of Cu (fcc)", "Conductors' bare films of about 1.15 nm in thickness"], "about": "The ballistic conductance counts the channels that are open along the current, with the atoms at rest. It's the most that this perfect periodic structure could pass, with ideal contacts, and isn't a resistivity: a real line conducts far less once it's longer than a mean free path, and roughness can scatter its surface's states most.", "method": "Plane-wave PAW DFT in VASP, in r²SCAN, PBEsol and RPBE, at 450 eV, with the datasets Cu, about 15 Å of vacuum and no dipole correction. The structure is r²SCAN's, and in PBEsol and RPBE it's scaled evenly to that method's own bulk volume, without being relaxed again. The self-consistent run, which gives the work function, has a Gaussian smearing of 0.06 eV, and k-points that span 96 Å or more. In its fixed potential we took the bands and their slopes at 492 k-points in r²SCAN, on a mesh that is 2 times as fine near the Fermi level. Our own script then continued each level linearly across its cell of that mesh, found the chemical potential at 300 K, and averaged the number of open channels over the electrons' energies. The bulk's values are calculated likewise, along the same direction. The nominal thickness is that of a layer that holds the conductor's atoms at the bulk's mean volume for an atom. The excess energy is at 0 K, over as much of the bulk crystal as its atoms make. 1 fΩ m² is 10⁻¹⁵ Ω m², and one quantum is 77.5 µS.", "structure_found_by": "It's a flat cut through the crystal. It keeps r²SCAN's bulk lattice along its plane, in the shortest repeat. PBEsol relaxed all its atoms, both as cut and from a shaken start with no symmetry. The shaken one ended no lower, to within 4 meV, so r²SCAN then relaxed the other. Longer repeats and other packings weren't searched, so it needn't be the lowest form, and a real film might reconstruct or break up. r²SCAN's relaxation has 0.1 eV of smearing, and k-points that span 40 Å or more. With those it also tried a start with parallel moments and one with mixed signs. No moment of 0.1 μB stayed that lowers the cell by 3 meV, so the final runs start with no spin.", "tests": "Our sums gave free electrons' exact conductance within 1% in one, two and three dimensions, but they can miscount at a node or a small gap, usually upwards, unless the mesh there is very fine. Several metals' bulk conductances are within about 1% of those that a second code, our DFT code, gave by another method, and CoSi's and CuAl2's within 3%. A finer mesh moved most tested bulks' by at most about 1%. In seven films, of Cu, Ru, Mo, NiAl, MoP, CoSi and NbAs, a cutoff of 600 eV, 5 Å more vacuum, denser k-points or a finer mesh for the bands moved r²SCAN's conductance by at most 1.1%, its excess energy by 0.4% and its work function by 0.03 eV (0.7%). ", "lab_check": "The conductance hasn't been checked against measurements. The work functions missed our check, on 24 clean faces of ten elements, in films of 1.5 nm or more, against Derry, Kern and Worth's recommended values (as arXiv:1902.07811 quotes them). On average r²SCAN's were 0.28 eV (5.9%) off, PBEsol's 0.20 eV (4.2%) and RPBE's 0.41 eV (8.7%), mostly too low, where our mark was 5%. Their changes between faces were 38 to 43% off, against a mark of 35%, though about 89% had the right sign.", "results": {"r²SCAN": {"ballistic_conductance_along": {"[011]": {"in_quanta_of_2e2_over_h_per_nm_of_width": 15.8, "per_area_of_the_cross_section_per_fOhm_m2": 1.14, "the_bulk's_per_fOhm_m2": 1.17, "over_the_bulk's": 0.971, "quanta_with_the_chemical_potential_shifted_by_eV": {"-0.2": 15.5, "-0.1": 15.6, "+0.1": 15.9, "+0.2": 16.2}, "conductivity_over_the_bulk's_if_all_states_had_one_lifetime": 0.861}, "[001]": {"in_quanta_of_2e2_over_h_per_nm_of_width": 14.1, "per_area_of_the_cross_section_per_fOhm_m2": 1.02, "the_bulk's_per_fOhm_m2": 1.11, "over_the_bulk's": 0.918, "quanta_with_the_chemical_potential_shifted_by_eV": {"-0.2": 13.7, "-0.1": 13.8, "+0.1": 14.3, "+0.2": 14.7}, "conductivity_over_the_bulk's_if_all_states_had_one_lifetime": 0.861}}, "density_of_states_at_the_chemical_potential_per_eV_and_atom_of_the_conductor": 0.298, "the_bulk's_density_of_states": 0.282, "work_function_eV": 4.51, "excess_energy_eV_per_atom": 0.227, "excess_energy_per_nominal_surface_J_m2": 1.71}, "PBEsol": {"lengths_scaled_by": 0.9966, "ballistic_conductance_along": {"[011]": {"in_quanta_of_2e2_over_h_per_nm_of_width": 15.8, "per_area_of_the_cross_section_per_fOhm_m2": 1.14, "the_bulk's_per_fOhm_m2": 1.18, "over_the_bulk's": 0.966, "quanta_with_the_chemical_potential_shifted_by_eV": {"-0.2": 15.6, "-0.1": 15.6, "+0.1": 16.0, "+0.2": 16.4}, "conductivity_over_the_bulk's_if_all_states_had_one_lifetime": 0.858}, "[001]": {"in_quanta_of_2e2_over_h_per_nm_of_width": 14.1, "per_area_of_the_cross_section_per_fOhm_m2": 1.02, "the_bulk's_per_fOhm_m2": 1.12, "over_the_bulk's": 0.913, "quanta_with_the_chemical_potential_shifted_by_eV": {"-0.2": 13.7, "-0.1": 13.7, "+0.1": 14.3, "+0.2": 14.9}, "conductivity_over_the_bulk's_if_all_states_had_one_lifetime": 0.858}}, "density_of_states_at_the_chemical_potential_per_eV_and_atom_of_the_conductor": 0.31, "the_bulk's_density_of_states": 0.295, "work_function_eV": 4.63, "excess_energy_eV_per_atom": 0.235, "excess_energy_per_nominal_surface_J_m2": 1.78}, "RPBE": {"lengths_scaled_by": 1.0272, "ballistic_conductance_along": {"[011]": {"in_quanta_of_2e2_over_h_per_nm_of_width": 15.6, "per_area_of_the_cross_section_per_fOhm_m2": 1.1, "the_bulk's_per_fOhm_m2": 1.12, "over_the_bulk's": 0.981, "quanta_with_the_chemical_potential_shifted_by_eV": {"-0.2": 14.9, "-0.1": 15.1, "+0.1": 15.8, "+0.2": 16.0}, "conductivity_over_the_bulk's_if_all_states_had_one_lifetime": 0.87}, "[001]": {"in_quanta_of_2e2_over_h_per_nm_of_width": 14.0, "per_area_of_the_cross_section_per_fOhm_m2": 0.982, "the_bulk's_per_fOhm_m2": 1.05, "over_the_bulk's": 0.935, "quanta_with_the_chemical_potential_shifted_by_eV": {"-0.2": 13.5, "-0.1": 13.5, "+0.1": 14.2, "+0.2": 14.5}, "conductivity_over_the_bulk's_if_all_states_had_one_lifetime": 0.87}}, "density_of_states_at_the_chemical_potential_per_eV_and_atom_of_the_conductor": 0.347, "the_bulk's_density_of_states": 0.309, "work_function_eV": 4.3, "excess_energy_eV_per_atom": 0.171, "excess_energy_per_nominal_surface_J_m2": 1.22}}, "agreement_on_the_conductance_per_area": {"[011]": {"range_across_methods_as_percent_of_their_mean": 4, "it_is": "within 3% of the bulk's in at least one method"}, "[001]": {"range_across_methods_as_percent_of_their_mean": 4, "it_is": "below the bulk's in every method"}}, "inside_the_film": {"about": "In r²SCAN. The shares of the conductance along [011] weigh each state by its projections on the atoms' spheres, which favour d orbitals.", "layers": 6, "spacings_of_the_top_layers_in_the_bulk_and_here_A": [[1.788, 1.742], [1.788, 1.808], [1.788, 1.806]], "percent_of_the_conductance_by_layer_from_the_top": [["Cu", 16.0], ["Cu", 16.7], ["Cu", 17.3], ["Cu", 17.3], ["Cu", 16.7], ["Cu", 16.0]]}, "structure_in_r²SCAN": {"repeat_A": [[2.5284, 0.0, 0.0], [0.0, 2.5284, 0.0]], "currents'_directions": {"[011]": [1.0, 0.0, 0.0], "[001]": [0.707, 0.707, 0.0]}, "atoms_A": [["Cu", 1.264, 1.264, 7.498], ["Cu", 0.0, 0.0, 9.239], ["Cu", 1.264, 1.264, 11.047], ["Cu", 0.0, 0.0, 12.853], ["Cu", 1.264, 1.264, 14.661], ["Cu", 0.0, 0.0, 16.402]]}, "run_times": ["r²SCAN relaxation of a bulk crystal, in VASP (1 atoms): 18 s on 16 vCPUs (AMD EPYC).", "r²SCAN bands of a bulk crystal, in VASP (1 atoms): 175 s on 16 vCPUs (AMD EPYC).", "PBEsol relaxation of a bulk crystal, in VASP, 2 runs (1 atoms): 5 to 10 s each on 16 vCPUs (AMD EPYC).", "PBEsol bands of a bulk crystal, in VASP (1 atoms): 83 s on 16 vCPUs (AMD EPYC).", "RPBE relaxation of a bulk crystal, in VASP, 2 runs (1 atoms): 6 to 14 s each on 16 vCPUs (AMD EPYC).", "RPBE bands of a bulk crystal, in VASP (1 atoms): 78 s on 16 vCPUs (AMD EPYC).", "PBEsol relaxation of a film, in VASP, 2 runs (6 atoms): 62 to 106 s each on 16 vCPUs (AMD EPYC, Intel Xeon).", "r²SCAN relaxation of a film, in VASP (6 atoms): 300 s on 16 vCPUs (Intel Xeon).", "r²SCAN single point of a film, in VASP, 2 runs (6 atoms): 128 to 150 s each on 16 vCPUs (AMD EPYC, Intel Xeon).", "r²SCAN bands of a film, in VASP (6 atoms): 941 s on 16 vCPUs (AMD EPYC).", "r²SCAN single point of a bulk crystal, in VASP (1 atoms): 98 s on 16 vCPUs (AMD EPYC).", "PBEsol bands of a film, in VASP (6 atoms): 354 s on 16 vCPUs (AMD EPYC).", "PBEsol single point of a bulk crystal, in VASP (1 atoms): 50 s on 16 vCPUs (AMD EPYC).", "RPBE bands of a film, in VASP (6 atoms): 503 s on 16 vCPUs (AMD EPYC).", "RPBE single point of a bulk crystal, in VASP (1 atoms): 128 s on 16 vCPUs (AMD EPYC)."]}